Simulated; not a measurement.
{"formula": "Na3AgNp3S8", "space_group": "R-3m", "property": "relaxed structure and formation energy", "method": {"name": "r²SCAN", "program": "dft", "known_error": "On compounds of Pa to Cm in our tests, with or without rVV10, it missed over 50 measured formation enthalpies by 0.07 to 0.08 eV per atom and 147 volumes by 2.2% on average."}, "notes": ["A learned potential took the relaxation's first steps, and DFT finished it. No distortion of lower symmetry was looked for, except any that an order of spins or orbitals brings, so the crystal may be unstable against one.", "The values with spin–orbit coupling rest on a further run, with no atom moved and the spins started along c. All the others leave it out. With Pa to Cm we haven't tested the coupling's effect on the formation energy against measurement, and it can differ much between functionals and between programs.", "The hull is built from a list of measured and predicted phases of these elements, in the same method. Most of those were relaxed by a learned potential and then loosely by DFT, which in a few left the potential's cell as it was.", "In our tests the cohesive energies of 22 transition metals missed by 0.4 eV per atom on average, and a compound carries its elements' errors in proportion.", "In our tests the cohesive energies of Th to Cm missed by up to 1 eV per atom.", "A label such as S1 counts that element's sites, in the structure's order.", "The formation energy is relative to bcc Na, fcc Ag, α-Np and orthorhombic S₈.", "Our list of phases has no other structure of this formula, so none was compared.", "A partly filled 5f shell has several states in r²SCAN, and a calculation can end in one that is up to 0.1 eV per atom above the lowest, with another gap and another ranking of the magnetic orders.", "The moments on neptunium are the spins alone, without the orbital moment, which opposes the spin and is usually as large or larger. The real moments on neptunium, and their order, may be quite different, or they may vanish.", "Neptunium has no stable isotope, so this crystal is radioactive.", "r²SCAN can choose the wrong magnetic order, or give one to a crystal that really has none."], "caution": "Some of these results are doubtful; see the notes after them.", "values": {"formation_energy_eV_per_atom": -1.557, "energy_above_hull_meV_per_atom": 69, "cohesive_energy_eV_per_atom": 4.41, "band_gap_eV": 0.47, "gap_is_direct": false, "least_direct_gap_eV": 0.53, "density_g_per_cm3": 5.3, "volume_Å3_per_atom": 23.9, "magnetic_order": "antiferromagnetic", "kind_of_order_is_decided_in_this_method": false, "net_moment_μB_per_formula_unit": 0.0, "formation_energy_with_spin_orbit_eV_per_atom": -1.55, "band_gap_with_spin_orbit_eV": 0.4, "dimensions_of_bonding": 3, "is_polar": false, "nearest_neighbours_Å": {"Np–S": 2.68, "Ag–S": 2.81, "Na–S": 2.87}, "neighbours": {"Na": "6 S (2 at 2.87 and 4 at 2.96 Å) [NaS₆ octahedron, angles 86 to 94°]", "Ag": "6 S at 2.81 Å [AgS₆ octahedron, angles 85 to 95°]", "Np": "6 S (4 at 2.68 and 2 at 2.77 Å) [NpS₆ octahedron, angles 87 to 93°]", "S1": "3 Np at 2.77 Å and 3 Na at 2.87 Å", "S2": "2 Np at 2.68 Å, 1 Ag at 2.81 Å and 2 Na at 2.96 Å"}, "shortest_distances_of_other_pairs_Å": {"Na–Na": 3.96, "Ag–Np": 3.96, "Np–Np": 3.96}, "lowest_mixture_of_other_formulas": [{"formula": "Na2NpS3", "space_group": "C2/m", "share_of_atoms": 0.6, "formation_energy_eV_per_atom": -1.746, "structure_is_by_analogy": true}, {"formula": "Np3S5", "space_group": "Pnma", "share_of_atoms": 0.2, "formation_energy_eV_per_atom": -2.105, "structure_is_from": "the Materials Project"}, {"formula": "Ag2S", "space_group": "Cmcm", "share_of_atoms": 0.1, "formation_energy_eV_per_atom": -0.125, "structure_is_from": "the Materials Project"}, {"formula": "NpS3", "space_group": "P2_1/m", "share_of_atoms": 0.1, "formation_energy_eV_per_atom": -1.451, "structure_is_by_analogy": true}], "energy_above_that_mixture_meV_per_atom": 69}, "structure": {"cell": {"a": 7.921, "c": 19.792}, "sites": [["Na", "9d", 0.5, 0, 0.5], ["Ag", "3a", 0, 0, 0], ["Np", "9e", 0.5, 0, 0], ["S", "6c", 0, 0, 0.2545], ["S", "18h", 0.1589, 0.8411, 0.5918]], "relaxed_in": "r²SCAN", "before_relaxation": {"source": "a calculated one from the Alexandria database", "space_group": "R-3m", "cell": {"a": 7.87, "c": 19.975}, "sites": [["Na", "9d", 0.5, 0, 0.5], ["Ag", "3a", 0, 0, 0], ["Np", "9e", 0.5, 0, 0], ["S", "6c", 0, 0, 0.2568], ["S", "18h", 0.1587, 0.8413, 0.5927]]}}, "notes_on_the_results": {"notes": ["Through its 6 S, Na shares edges with 4 Na, 2 Ag and 4 Np, and corners with 6 Np. Through its 6 S, Ag shares edges with 6 Na and 6 Np. Through its 6 S, Np shares edges with 4 Na, 2 Ag and 4 Np, and corners with 6 Na.", "The magnetic order is undecided, since the lowest states are too close to rank with confidence.", "The gap depends on the order: in r²SCAN and on the same k-points, another state, with a net moment of 3.0 μB per formula unit, has a gap that is 0.15 eV narrower.", "Its gap is called direct or indirect in the zone of the magnetic cell, which is twice as large as the crystal's primitive cell and folds its bands. r²SCAN puts the filled 5f levels of neptunium too high and the empty ones too low, so the real gap may be much wider than r²SCAN's.", "Spin–orbit coupling changes the gap by at most a third, and on average narrows the direct gaps by under a third of the least one, so the bands are taken not to be inverted by it. Its band edges weren't searched for again with spin–orbit coupling, so its gap with that may be too wide."]}, "run_times": {"relaxation_and_ground_state": ["The learned potential PET-OMat, first guess at the structure, which DFT may not use (15 atoms): 8 s on 4 vCPUs (AMD EPYC).", "r²SCAN single point, 3 runs (15 atoms, spin-polarised): from 3.5 min (3×3×3 k-mesh) to 4.6 min (4×4×4 k-mesh, light settings) on 4 vCPUs (Intel Xeon), summing to 12 min.", "r²SCAN single point, 9 runs (spin-polarised): from 46 s (15 atoms, 50 k-points, light settings) to 8.6 min (30 atoms, 64 k-points) on 16 vCPUs (Intel Xeon), summing to 24 min.", "r²SCAN relaxation (15 atoms, 4×4×4 k-mesh, spin-polarised, 6 steps): 2.4 min on 16 vCPUs (Intel Xeon).", "r²SCAN single point with band energies, 3 runs (30 atoms, spin-polarised): from 3.7 min (18 k-points, bands at 10 k-points) to 10 min (64 k-points, bands at 84 k-points) on 16 vCPUs (Intel Xeon), summing to 22 min.", "r²SCAN+SOC single point with band energies (30 atoms, 18 k-points, bands at 10 k-points): 69 min on 16 vCPUs (Intel Xeon).", "Together these used 32 vCPU-hours."]}}